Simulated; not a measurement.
{"formula": "Sr3Te4O11", "space_group": "P-1", "property": "dielectric response", "method": {"name": "r²SCAN perturbation theory, at 0 K", "program": "dft", "known_error": "In our tests against measurements, in r²SCAN, electronic permittivities of main-group and closed-shell compounds were typically 4% too high (65 crystals), and static ones under 20 were 4% off (85, mostly measured at room temperature)."}, "notes": ["The indices and the reflectance, at normal incidence, hold well below the gap and above the vibrations, and the polarisability is by Clausius and Mossotti's relation. A single permittivity is a mean over directions, and the single index and the reflectance follow from the mean electronic permittivity. The principal indices are listed lowest first, and the birefringence is their spread.", "Tensors have x along a and y in the plane of a and b, and a Born tensor is that of the atom at its site's listed position, with a row for each direction of the field. An element's sites are numbered in the structure's order.", "The listed frequencies are harmonic, at Γ and transverse, with each degenerate set given once. Stability away from Γ wasn't calculated.", "The values leave out spin–orbit coupling.", "The remaining notes are on the crystal's structure and ground state.", "A measured crystal that otherwise matches it is reported with a distortion to a lower symmetry, which the calculated one lacks.", "The gap in r²SCAN is typically 20 to 30% too narrow, by our tests."], "structure": {"cell": {"a": 7.538, "b": 9.309, "c": 9.587, "alpha": 97.95, "beta": 109.67, "gamma": 101.83}, "sites": [["Sr", "2i", 0.1367, 0.4201, 0.1778], ["Sr", "2i", 0.2956, 0.5413, 0.6155], ["Sr", "2i", 0.3093, 0.0316, 0.1189], ["Te", "2i", 0.0139, 0.7521, 0.2736], ["Te", "2i", 0.0769, 0.8592, 0.7005], ["Te", "2i", 0.4596, 0.196, 0.547], ["Te", "2i", 0.4966, 0.6899, 0.0393], ["O", "2i", 0.0084, 0.9363, 0.8595], ["O", "2i", 0.0261, 0.649, 0.0989], ["O", "2i", 0.0474, 0.605, 0.3857], ["O", "2i", 0.1679, 0.2853, 0.4055], ["O", "2i", 0.1989, 0.7254, 0.7984], ["O", "2i", 0.2976, 0.3592, 0.8088], ["O", "2i", 0.3085, 0.8617, 0.3331], ["O", "2i", 0.3968, 0.3185, 0.1101], ["O", "2i", 0.4296, 0.1014, 0.8945], ["O", "2i", 0.4396, 0.597, 0.3732], ["O", "2i", 0.4795, 0.8091, 0.6243]], "relaxed_in": "r²SCAN", "starting_structure": "a measured one from the Crystallography Open Database"}, "values": {"static_permittivity": 14.6, "electronic_permittivity": 3.71, "ionic_permittivity": 10.9, "refractive_index": 1.93, "principal_refractive_indices": [1.838, 1.906, 2.029], "birefringence": 0.191, "reflectance_below_the_gap": 0.1, "electronic_polarisability_Å3_per_formula_unit": 34.2, "static_permittivity_tensor": [[19.2, -1.66, 4.4], [-1.66, 9.8, 0.66], [4.4, 0.66, 14.8]], "electronic_permittivity_tensor": [[3.81, -0.14, 0.32], [-0.14, 3.55, 0.04], [0.32, 0.04, 3.77]], "born_charges_e": [{"site": "Sr1", "mean": 2.6, "tensor": [[2.42, -0.12, -0.13], [0.16, 2.69, 0.2], [-0.15, 0.19, 2.68]]}, {"site": "Sr2", "mean": 2.68, "tensor": [[2.42, -0.02, -0.12], [-0.12, 3.03, -0.14], [-0.07, -0.18, 2.6]]}, {"site": "Sr3", "mean": 2.62, "tensor": [[2.53, -0.01, -0.05], [-0.09, 2.45, -0.22], [-0.1, -0.12, 2.88]]}, {"site": "Te1", "mean": 3.63, "tensor": [[5.24, 1.51, 0.91], [0.49, 2.45, -0.02], [1.61, 0.61, 3.19]]}, {"site": "Te2", "mean": 2.97, "tensor": [[3.19, -0.01, 0.47], [-0.1, 2.88, 0.72], [0.49, 0.7, 2.84]]}, {"site": "Te3", "mean": 3.4, "tensor": [[3.81, -1.45, 0.93], [-0.75, 2.75, 0.07], [0.95, -0.36, 3.64]]}, {"site": "Te4", "mean": 3.23, "tensor": [[2.79, -0.97, 0.93], [-0.93, 3.05, -0.29], [0.4, -0.34, 3.84]]}, {"site": "O1", "mean": -1.77, "tensor": [[-1.86, 0.05, 0.44], [0.42, -1.48, -0.48], [0.49, -0.02, -1.96]]}, {"site": "O2", "mean": -1.78, "tensor": [[-1.58, 0.22, 0.25], [0.16, -1.33, -0.16], [0.4, -0.58, -2.42]]}, {"site": "O3", "mean": -1.77, "tensor": [[-1.48, -0.05, 0.05], [0.16, -2.08, 0.44], [-0.18, 0.73, -1.77]]}, {"site": "O4", "mean": -2.1, "tensor": [[-2.48, -0.15, -0.98], [-0.24, -1.73, -0.04], [-1.3, -0.37, -2.09]]}, {"site": "O5", "mean": -1.96, "tensor": [[-2.04, 1.08, -0.92], [0.43, -2.02, 0.52], [-0.42, 0.67, -1.81]]}, {"site": "O6", "mean": -2.31, "tensor": [[-3.11, -0.47, -1.35], [0.36, -1.5, 0.34], [-1.56, -0.13, -2.33]]}, {"site": "O7", "mean": -2.34, "tensor": [[-3.73, -0.14, -1.11], [0.12, -1.51, 0.17], [-1.75, 0.01, -1.77]]}, {"site": "O8", "mean": -1.76, "tensor": [[-1.73, -0.1, 0.23], [0.21, -1.45, -0.15], [0.87, 0.21, -2.09]]}, {"site": "O9", "mean": -1.81, "tensor": [[-1.41, 0.42, 0.05], [-0.08, -2.55, -0.34], [-0.03, -0.5, -1.47]]}, {"site": "O10", "mean": -1.81, "tensor": [[-1.51, 0.41, 0.09], [-0.14, -2.3, -0.43], [-0.26, -0.73, -1.61]]}, {"site": "O11", "mean": -1.72, "tensor": [[-1.47, -0.2, 0.3], [-0.06, -1.34, -0.19], [0.6, 0.21, -2.33]]}], "infrared_active_frequencies_cm-1": [35, 63, 73, 82, 89, 91, 100, 102, 112, 118, 123, 127, 134, 139, 142, 150, 157, 163, 174, 178, 186, 191, 204, 206, 215, 223, 266, 287, 297, 307, 317, 326, 343, 349, 356, 374, 381, 397, 412, 435, 554, 620, 651, 684, 693, 710, 727, 742, 752, 767, 779], "permittivity_that_each_adds": [1.28, 0.66, 0.94, 0.26, 0.08, 1.08, 0.08, 0.07, 0.19, 0.54, 0.18, 0.05, 0.42, 0.33, 0.23, 0.17, 0.27, 0.22, 0.05, 0.57, 0.21, 0.06, 0.17, 0.25, 0.13, 0.05, 0.08, 0.11, 0.12, 0.08, 0.61, 0.11, 0.09, 0.05, 0.11, 0.02, 0.16, 0.02, 0.03, 0.01, 0.28, 0.07, 0.1, 0.09, 0.08, 0.07, 0.0, 0.02, 0.03, 0.02, 0.01], "other_optical_frequencies_cm-1": [45, 55, 73, 78, 83, 84, 89, 96, 100, 102, 107, 111, 115, 122, 128, 131, 137, 142, 145, 153, 166, 175, 180, 180, 190, 203, 211, 214, 226, 279, 280, 286, 313, 322, 329, 342, 347, 362, 366, 380, 386, 408, 441, 547, 623, 659, 695, 711, 725, 737, 754, 758, 774, 786], "highest_polar_longitudinal_frequency_cm-1": 794}, "ground_state": {"method": "r²SCAN", "program": "dft", "energy_above_hull_meV_per_atom": 0, "magnetic_order": "none"}, "notes_on_the_results": {"notes": ["Of the 10.9 that the ions add to the mean permittivity, 1.28 comes from the vibration at 35 cm⁻¹ (kinetic energy 38% O, 35% Te and 27% Sr), 1.08 from that at 91 cm⁻¹ (57% Te, 24% O and 19% Sr) and 0.94 from that at 73 cm⁻¹ (54% Te, 26% Sr and 20% O). The polar vibrations' mean frequency, weighted by what each adds and taken over inverse squares, is 78 cm⁻¹.", "The lowest optical vibration's kinetic energy is 38% O, 35% Te and 27% Sr, and the highest one's 91% O.", "The structure's symmetry forbids piezoelectricity.", "The remaining notes are on the crystal's structure and ground state.", "The crystal's relaxation began in space group P1 with 36 atoms in the primitive cell, and ended within 0.03 Å of the higher symmetry of space group P-1."]}, "run_times": {"this_property": ["r²SCAN DFPT Γ-point phonons, permittivity and Born charges with their ground state (36 atoms, 18 k-points, further k-points of its own for the field's response): 4.1 min on 16 vCPUs (AMD EPYC)."]}}